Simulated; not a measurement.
{"formula": "Pb2(VO)3(SeO3)5", "space_group": "Pnma", "property": "a calculation that gave no result", "of": "relaxed structure and ground state", "method": {"name": "PBE", "program": "VASP 6.6.1", "in_general": "The crystal is relaxed with density functional theory in VASP, a plane-wave PAW code, using PBE, a GGA functional, with spin. DFT starts from a learned potential's guess (PET-MAD or PET-OMat) where that lies near the starting structure, and from the starting structure too where the guess goes far. A few collinear magnetic orders are tried wherever a moment survives, and the relaxation keeps the starting symmetry unless such an order lowers it. All this is at 0 K, for perfectly ordered crystals, without zero-point energy, spin–orbit coupling, a Hubbard U or long-range dispersion forces. VASP gives the energies, forces and stresses, and our own optimiser moves the atoms and the cell, with the stress corrected for the finite cutoff."}, "notes": ["Its times may leave out other runs that it had begun."], "structure": {"relaxed_in": null, "starting_structure": "a measured one from the Crystallography Open Database", "before_relaxation": {"space_group": "Pnma", "cell": {"a": 17.013, "b": 10.71, "c": 9.059}, "sites": [["Pb", "4c", 0.1918, 0.25, 0.1327], ["Pb", "4c", 0.2823, 0.25, 0.644], ["V", "4c", 0.4787, 0.25, 0.5202], ["V", "8d", 0.1573, 0.5075, 0.4729], ["Se", "4c", 0.0622, 0.25, 0.6052], ["Se", "8d", 0.0455, 0.0188, 0.1835], ["Se", "8d", 0.1869, 0.519, 0.8268], ["O", "4c", 0.0421, 0.25, 0.7823], ["O", "4c", 0.4294, 0.25, 0.3704], ["O", "8d", 0.058, 0.1164, 0.0352], ["O", "8d", 0.0869, 0.605, 0.4687], ["O", "8d", 0.0887, 0.6137, 0.1181], ["O", "8d", 0.1191, 0.0821, 0.2867], ["O", "8d", 0.1292, 0.1309, 0.6037], ["O", "8d", 0.2156, 0.5633, 0.6531], ["O", "8d", 0.2422, 0.6227, 0.9207], ["O", "8d", 0.2488, 0.6019, 0.3646]]}}, "notes_on_the_results": {"notes": ["It was stopped before it finished."]}, "run_times": {"this_calculation": ["The learned potential PET-OMat, first guess at the structure, which DFT may not use (112 atoms): 21 s on 4 vCPUs (AMD EPYC).", "VASP, PBE single point, 7 runs (112 atoms, 4 k-points, light settings): from 23 min to 59 min (spin-polarised) on 32 vCPUs (AMD EPYC), summing to 4.8 h.", "The learned potential PET-OMat, finite-difference Hessian to precondition DFT's relaxation, 5 runs (112 atoms): 30 to 40 s each on 4 vCPUs, summing to 2.9 min.", "VASP, PBE relaxation, 5 runs (112 atoms, spin-polarised): from 1.8 h (4 k-points, 3 steps) to 8.7 h (18 k-points, 6 steps) on 32 vCPUs (AMD EPYC), summing to 25 h.", "VASP, PBE single point with band energies, unfinished (112 atoms, 18 k-points, spin-polarised): 10 h on 32 vCPUs (AMD EPYC).", "Together these used 1272 vCPU-hours."]}}